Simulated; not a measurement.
{"formula": "K3Tl3VBr8", "space_group": "R-3m", "property": "magnetic ordering temperature, exchange couplings and magnons", "method": {"name": "r²SCAN+U+rVV10 (U = 1 eV on V) fit to collinear orders' energies, with a classical Monte Carlo", "program": "The DFT code and UppASD 6.0.2", "known_error": "On oxides and fluorides with a U it was mostly too low, and came within a quarter of the measured ordering temperature for 7 of 9 in our first test but only 1 of 11 in a second, where it gave 0.1 to 2 times the measured one, and it was far too high for a ferromagnetic iodide."}, "notes": ["These values belong to the calculated collinear order, which may well not be the real one, and another order would have others.", "The couplings are from the energies of collinear orders, with the relaxed crystal held. 6 runs were made, in cells of up to 30 atoms. The k-meshes have 8 to 16 points.", "The model leaves out anisotropy, which can hold a collinear order against a small gain.", "The Curie–Weiss temperature is much rougher than an ordering temperature, and can have the wrong sign where couplings compete.", "A coupling's neighbours are the number of such pairs that an atom of its first site has, on average.", "With the same couplings, quantum spins S would have mean-field and Curie–Weiss temperatures (S + 1)/S times as large as these classical ones.", "With a U the couplings and magnons may still be too strong. Classical spins order too low, which can hide that in the temperature.", "The values leave out spin–orbit coupling.", "The remaining notes are on the crystal's structure and ground state.", "In our tests on five chlorides and bromides, the gap in r²SCAN with a U was up to 1.5 eV too narrow.", "With spin–orbit coupling a gap in r²SCAN+U+rVV10 is usually too narrow, so it needn't be nearer the real one than the gap without.", "r²SCAN+U+rVV10 can choose the wrong magnetic order, or give one to a crystal that really has none."], "caution": "Some of these results are doubtful; see the notes after them.", "structure": {"cell": {"a": 9.116, "c": 22.756}, "sites": [["K", "9d", 0.5, 0, 0.5], ["Tl", "9e", 0.5, 0, 0], ["V", "3b", 0, 0, 0.5], ["Br", "6c", 0, 0, 0.2473], ["Br", "18h", 0.14, 0.86, 0.5684]], "relaxed_in": "r²SCAN+U+rVV10 (U = 1 eV on V)", "starting_structure": "a calculated one from the Alexandria database"}, "values": {"curie_temperature_K": null, "mean_field_temperature_K": null, "curie_weiss_temperature_K": -1.3, "model_keeps_the_order": false, "magnon_bandwidth_meV": null, "mean_spins_with_what_they_induce_μB": {"V": 3.0}, "chief_couplings": [{"pair": "V–V", "distance_Å": 9.12, "neighbours": 6, "J_meV": -0.01}, {"pair": "V–V", "distance_Å": 9.23, "neighbours": 6, "J_meV": -0.05}]}, "ground_state": {"method": "r²SCAN+U+rVV10", "program": "dft", "energy_above_hull_meV_per_atom": 45, "magnetic_order": "ferromagnetic", "kind_of_order_is_decided_in_this_method": false}, "notes_on_the_results": {"notes": ["They are fitted to E = −Σ J e·e over pairs of unit vectors, so a positive J favours parallel spins. There are 2 couplings, out to 9.2 Å, which take in those of longer bonds. The fit misses the energies by 0.00 meV per spin, where those energies span 0.28 meV per spin. One of the orders lies 0.28 meV per spin below the calculated order.", "All of one atom's couplings add up to: V −0.34 meV.", "Cooled in UppASD, the model ends in another collinear order, 0.28 meV per spin below this order. In that state the V–V pairs at 9.23 Å that are parallel in this order have a mean cosine of −1.00.", "In a classical Monte Carlo (UppASD) the cooled state orders at 0.52 K, against 0.84 K in mean field. Since that state isn't the collinear order that was calculated, neither of its temperatures is given as a value. The order's stiffness depends on distant couplings, which stand in for all longer ones, so the Monte Carlo's figure is rough.", "The remaining notes are on the crystal's structure and ground state.", "The magnetic order is undecided, since the lowest states are too close to rank with confidence. The spins lie 9.1 Å or more apart and hardly couple, so they would be paramagnetic at all but the lowest temperatures.", "The gap depends on the order: in r²SCAN+U+rVV10 and on the same k-points, another state, with opposed spins and no net moment, has a gap that is 0.16 eV wider."]}, "run_times": {"this_property": ["r²SCAN+U+rVV10 single point, 6 runs (30 atoms, spin-polarised): from 10 s (8 k-points) to 27 s (16 k-points) on 16 vCPUs (Intel Xeon), summing to 1.8 min.", "UppASD, classical Heisenberg Monte Carlo temperature scan with the model's ground state (1 spin and 6 couplings per cell, supercells of some thousands of spins): 24 s on 16 vCPUs (AMD EPYC).", "Together these used 35 vCPU-minutes."]}}